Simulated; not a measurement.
{"material": "amorphous As₁₉Se₄₇Te₃₄", "nominal_atomic_percent": {"As": 19.0, "Se": 47.0, "Te": 34.0}, "how_its_cells_were_made": "A learned potential (a NEP) cooled 6 melts of about 100 atoms (starting temperature 1200 K) at 0.7 K/ps, under 0.3 GPa, and another, PET-MAD, annealed them. VASP, in r²SCAN+rVV10 without spin, then relaxed each glass's atoms and volume at 0 K. The melts were cooled under a load, which was chosen to bring six trial glasses near their measured densities. So fast a quench leaves more disorder than a real glass has, and the composition may really crystallise or unmix.", "cell": "Number 6 of 6. One cell's values scatter about the glass's.", "atoms_in_the_cell": {"As": 20, "Se": 48, "Te": 35}, "structure": {"method": "A learned potential's quench, last relaxed in r²SCAN+rVV10 by our DFT code.", "cubic_cell_side_angstrom": 14.837, "positions_angstrom": {"As": [[2.3, 12.42, 4.16], [6.86, 1.3, 4.66], [4.3, 10.49, 1.75], [1.72, 5.94, 14.25], [14.05, 0.62, 9.64], [14.47, 10.61, 2.21], [13.22, 3.58, 6.53], [11.54, 7.4, 10.09], [10.12, 9.83, 11.97], [0.67, 9.84, 12.9], [2.85, 4.61, 6.02], [7.71, 0.94, 14.31], [0.78, 13.83, 12.68], [3.78, 0.41, 11.66], [9.56, 2.03, 2.54], [9.86, 13.27, 1.36], [7.53, 8.48, 3.99], [13.65, 12.09, 7.07], [2.43, 2.36, 8.91], [6.26, 13.6, 2.39]], "Se": [[0.07, 2.84, 9.25], [5.4, 2.18, 6.43], [14.3, 10.33, 5.5], [12.95, 5.46, 10.07], [8.81, 2.65, 4.89], [14.69, 1.17, 1.2], [6.81, 13.61, 14.83], [10.72, 8.36, 13.89], [2.42, 4.79, 8.42], [8.24, 1.86, 8.46], [8.53, 13.8, 3.3], [3.13, 10.18, 3.87], [2.01, 14.39, 10.29], [7.42, 0.27, 11.99], [6.48, 11.19, 2.41], [1.97, 0.83, 2.51], [8.58, 6.34, 4.44], [2.41, 0.47, 13.67], [5.72, 12.02, 10.54], [0.81, 4.51, 12.54], [11.32, 12.07, 6.55], [5.2, 3.67, 14.14], [0.84, 8.5, 1.9], [10.09, 0.49, 14.8], [11.74, 4.51, 4.82], [5.91, 1.84, 2.5], [5.33, 6.03, 11.49], [1.77, 8.43, 11.14], [2.11, 11.7, 13.04], [3.66, 2.75, 10.96], [13.29, 10.81, 0.13], [0.21, 2.92, 5.18], [8.9, 10.01, 5.25], [9.81, 11.9, 12.96], [13.64, 1.02, 11.98], [6.59, 11.14, 12.47], [11.76, 13.62, 2.82], [13.39, 12.43, 10.71], [9.6, 4.16, 1.54], [4.84, 8.14, 1.6], [11.71, 0.85, 8.99], [8.88, 8.06, 2.03], [7.73, 9.2, 11.7], [12.66, 10.0, 3.67], [13.52, 10.26, 11.48], [1.89, 4.06, 0.91], [9.31, 6.55, 10.71], [1.6, 6.51, 5.23]], "Te": [[10.19, 4.52, 7.69], [8.94, 12.9, 9.7], [6.66, 8.22, 14.61], [3.77, 10.03, 10.26], [4.77, 6.41, 5.6], [2.7, 13.4, 1.7], [10.55, 2.91, 11.83], [7.42, 7.71, 8.08], [13.98, 13.8, 0.27], [11.13, 7.08, 7.47], [10.87, 9.85, 1.1], [1.88, 9.33, 7.22], [0.14, 7.75, 8.74], [3.33, 1.06, 5.46], [9.68, 5.28, 12.92], [14.02, 6.53, 6.34], [11.83, 13.8, 12.3], [14.29, 7.24, 0.1], [12.19, 1.42, 2.98], [6.93, 10.94, 6.65], [7.43, 5.37, 6.56], [11.91, 0.97, 6.42], [7.91, 2.54, 10.79], [10.47, 10.87, 8.64], [5.92, 4.31, 1.51], [7.72, 13.48, 7.24], [11.96, 5.43, 1.03], [13.11, 5.02, 12.66], [2.0, 11.63, 8.78], [3.36, 5.06, 2.71], [5.01, 6.44, 8.99], [4.51, 8.12, 12.76], [14.31, 14.43, 5.93], [13.63, 4.24, 3.0], [4.44, 13.3, 5.46]]}}, "density": {"method": "The volume that VASP's r²SCAN+rVV10 gave after the learned potential's quench.", "known_error": "It was about 4% under the measured density in 32 chalcogenide glasses and films.", "g_per_cm3": 4.96}, "thermal_conductivity": {"method": "Calculated by the harmonic theory of Allen and Feldman, in r²SCAN+rVV10 without spin, by our plane-wave PAW DFT code. That relaxed the cell's atoms again at its volume, to 0.003 eV/Å, and found its force constants by perturbation theory, at 300 eV and Γ. They were interpolated to 4×4×4 wavevectors. The long-ranged forces of the Born charges are left out in this cell, where the filled and empty levels at that k-point, which may be a defect's, lie within 0.5 eV, and the levels there are smeared by 0.05 eV. A mode's diffusivity sums its couplings to the others by the heat flux, and we gave that sum's delta function a Gaussian's standard deviation of 0.3 meV, which is four spacings of the lower half of the modes. The modes have Bose–Einstein statistics, and the structure is frozen at every temperature. Anharmonicity, the long free paths of sound waves, any electrons' heat and a film's interfaces are left out.", "known_error": "It usually reads low, and it failed its check on changes. For about 35 chalcogenide glasses and films at room temperature, it gave a median of about 0.75 of the measured value, and 0.6 to 1.15 for eight in ten. Most bulk selenides read about 0.7, as did Ge₂Sb₂Te₅, the best-measured film, while one laboratory's films and two Te-rich glasses mostly read high. It followed the changes among bulk Ge–Ga–Se glasses, but among like tellurides it did worse than assuming none. Other temperatures are unchecked, and many such glasses soften or crystallise below 600 K.", "at_300_k_w_per_m_k": 0.142, "along_x_y_and_z_at_300_k_w_per_m_k": [0.147, 0.124, 0.154], "by_temperature_w_per_m_k": {"100 K": 0.133, "150 K": 0.138, "200 K": 0.14, "250 K": 0.141, "300 K": 0.142, "400 K": 0.142, "500 K": 0.142, "600 K": 0.143}}, "run_times": ["r²SCAN+rVV10 relaxation, perturbation theory and Allen–Feldman sums in our DFT code (103 atoms): 2,970 s on 16 vCPUs (AMD EPYC)."]}